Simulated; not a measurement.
{"formula": "CaYCu2", "space_group": "P4/mmm", "property": "electric field gradients and quadrupole couplings", "method": {"name": "r²SCAN", "program": "dft", "known_error": "In our tests on 74 crystals, 83 quadrupole couplings of various elements lay typically 10% from the measured ones, and within 25% four times in five, though small ones can be far off."}, "notes": ["The gradients are for atoms at rest. Vzz is the tensor's principal value of largest size. A coupling is the size of eQVzz/h, for the isotope's tabulated quadrupole moment Q (Stone, IAEA, INDC(NDS)-0833, 2021)."], "caution": "Some of these results are doubtful; see the notes after them.", "values": {"sites": {"Ca": {"Vzz_1e21_V_per_m2": -1.36, "asymmetry": 0.0, "isotope": "43Ca", "quadrupole_coupling_size_MHz": 1.34, "highest_NQR_line_MHz": 0.287}, "Y": {"Vzz_1e21_V_per_m2": 1.8, "asymmetry": 0.0}, "Cu": {"Vzz_1e21_V_per_m2": -1.63, "asymmetry": 0.0, "Vzz_axis": "along c (towards a neighbouring Cu)", "isotope": "63Cu", "quadrupole_coupling_size_MHz": 8.7, "highest_NQR_line_MHz": 4.35}}}, "structure": {"cell": {"a": 3.5, "c": 7.056}, "sites": [["Ca", "1a", 0, 0, 0], ["Y", "1b", 0, 0, 0.5], ["Cu", "2h", 0.5, 0.5, 0.2827]], "relaxed_in": "r²SCAN", "starting_structure": "a guess, made by putting other elements into a known structure and scaling its cell"}, "ground_state": {"method": "r²SCAN", "program": "dft", "energy_above_hull_meV_per_atom": 63, "magnetic_order": "none"}, "notes_on_the_results": {"notes": ["By Löwdin's projections, Cu's d orbitals hold 9.73 electrons, and dxy + dx²−y² − (dxz + dyz)/2 − dz² is −0.01, with z along the axis of Vzz. These counts move charge from anions to cations, so they compare only between sites with like neighbours, and to about 0.03 electron. A positive imbalance makes Vzz more positive, but uneven p orbitals, which aren't counted, often outweigh it.", "At Ca and Y, a coarser mesh of k-points may change the gradient by up to a quarter, or by 0.04 × 10²¹ V/m² where it is small."]}, "run_times": {"this_property": ["r²SCAN single point with electric field gradients (4 atoms, 11,264 k-points): 10 s on 16 vCPUs (AMD EPYC).", "r²SCAN single point with electric field gradients (4 atoms, 4,536 k-points): 32 s on 4 vCPUs (Intel Xeon).", "r²SCAN single point (4 atoms, 2,400 k-points): 22 s on 4 vCPUs (Intel Xeon).", "Together these used 6.3 vCPU-minutes."]}}